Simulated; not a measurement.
{"formula": "Tb3CuSnSe7", "space_group": "P6_3", "property": "electric field gradients and quadrupole couplings", "method": {"name": "r²SCAN", "program": "our DFT code", "known_error": "In our tests on 74 crystals, 83 quadrupole couplings of various elements lay typically 10% from the measured ones, and within 25% four times in five, though small ones can be far off."}, "notes": ["The gradients are for atoms at rest. Vzz is the tensor's principal value of largest size. A coupling is the size of eQVzz/h, for the isotope's tabulated quadrupole moment Q (Stone, IAEA, INDC(NDS)-0833, 2021). A site's number counts its element's sites in the structure's order.", "Spin–orbit coupling is left out, which can move the gradients at and beside Sn. In our tests it moved some heavy elements' by next to nothing, and Bi's in Bi₂Se₃ by over half.", "Any hyperfine field from the 4f moments of Tb is left out.", "The remaining notes are on the crystal's structure and ground state.", "Tb is calculated as trivalent, with its 4f electrons held in the core, so their moment and levels are left out. Its PAW file is pslibrary's, regenerated with an added f projector that was set by agreement with VASP.", "r²SCAN puts Cu's and Ag's filled d levels too high, so such a compound's gap is typically 0.6 to 1.1 eV too narrow, and can close.", "The ground state's values with spin–orbit coupling are our DFT code's without it, plus the changes that VASP finds in r²SCAN, since our DFT code can't add it with our PAW files that hold 4f electrons in the core."], "structure": {"cell": {"a": 10.215, "c": 6.502}, "sites": [["Tb", "6c", 0.1535, 0.3583, 0], ["Cu", "2a", 0, 0, 0.3976], ["Sn", "2b", "1/3", "2/3", 0.5716], ["Se", "2b", "1/3", "2/3", 0.1836], ["Se", "6c", 0.08, 0.559, 0.7509], ["Se", "6c", 0.1172, 0.2628, 0.4241]], "relaxed_in": "r²SCAN", "starting_structure": "a calculated one from the Materials Project"}, "values": {"sites": {"Tb": {"Vzz_1e21_V_per_m2": null}, "Cu": {"Vzz_1e21_V_per_m2": 8.15, "asymmetry": 0.0, "Vzz_axis": "along c", "isotope": "63Cu", "quadrupole_coupling_size_MHz": 43.4, "highest_NQR_line_MHz": 21.7}, "Sn": {"Vzz_1e21_V_per_m2": -2.01, "asymmetry": 0.0}, "Se1": {"Vzz_1e21_V_per_m2": 31.7, "asymmetry": 0.0}, "Se2": {"Vzz_1e21_V_per_m2": 26.5, "asymmetry": 0.11}, "Se3": {"Vzz_1e21_V_per_m2": 6.08, "asymmetry": 0.4}}}, "ground_state": {"method": "r²SCAN", "program": "our DFT code", "energy_above_hull_meV_per_atom": 17, "magnetic_order_without_4f_moments": "none"}, "notes_on_the_results": {"notes": ["In 10²¹ V/m², Vzz comes out as −10.1 (asymmetry 0.36) at Tb. That isn't given as a value, since the 4f electrons are frozen as a round shell, which leaves out their own gradient.", "By Löwdin's projections, Cu's d orbitals hold 9.78 electrons, and dxy + dx²−y² − (dxz + dyz)/2 − dz² is −0.09, with z along the axis of Vzz. These counts move charge from anions to cations, so they compare only between sites with like neighbours, and to about 0.03 electron. A positive imbalance makes Vzz more positive, but uneven p orbitals, which aren't counted, often outweigh it."]}, "run_times": {"this_property": ["Our DFT code, r²SCAN single point with electric field gradients (24 atoms, 96 k-points): 23 s on 16 vCPUs (AMD EPYC).", "Our DFT code, r²SCAN single point (24 atoms, 96 k-points): 42 s on 16 vCPUs (AMD EPYC).", "Together these used 17 vCPU-minutes."]}}